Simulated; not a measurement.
{"formula": "Co3Al2Si3O12", "space_group": "Ia-3d", "property": "relaxed structure and ground state", "method": {"name": "BLYP", "program": "dft", "in_general": "The crystal is relaxed with density functional theory in a plane-wave PAW code, using BLYP, a GGA functional, with spin. DFT starts from a learned potential's guess (PET-MAD or PET-OMat) where that lies near the starting structure, and from the starting structure too where the guess goes far. A few collinear magnetic orders are tried wherever a moment survives, and the relaxation keeps the starting symmetry unless such an order lowers it. All this is at 0 K, for perfectly ordered crystals, without zero-point energy, spin–orbit coupling, a Hubbard U or long-range dispersion forces."}, "structure": {"cell": {"a": 11.665}, "sites": [["Co", "24c", 0.125, 0, 0.25], ["Al", "16a", 0, 0, 0], ["Si", "24d", 0.375, 0, 0.25], ["O", "96h", 0.0338, 0.0495, 0.653]], "relaxed_in": "BLYP", "starting_structure": "a measured one from the Crystallography Open Database", "before_relaxation": {"space_group": "Ia-3d", "cell": {"a": 11.46}, "sites": [["Co", "24c", 0.125, 0, 0.25], ["Al", "16a", 0, 0, 0], ["Si", "24d", 0.375, 0, 0.25], ["O", "96h", 0.0336, 0.0512, 0.6529]]}}, "values": {"volume_Å3_per_atom": 9.92, "density_g_per_cm3": 4.24, "formation_energy_eV_per_atom": -2.245, "band_gap_eV": 1.08, "least_direct_gap_eV": 1.08, "magnetic_order": "antiferromagnetic", "net_spin_moment_μB_per_formula_unit": 0.0, "largest_atomic_spin_moment_μB": 2.55}, "measured": ["Measured at an unlisted temperature: a = 11.460 Å (Ross et al., American Mineralogist 81, 61, 1996; COD 9001715). The relaxed volume is 5.5% larger. In the measured cell, the relaxed fractional coordinates put every atom within 0.02 Å of its measured place."], "notes_on_the_results": {"notes": ["Relaxed Co₃Al₂Si₃O₁₂: space group Ia-3d, 80 atoms in the primitive cell, 9.92 Å³ per atom, 4.24 g/cm³", "Neighbours: Co has 8 O (4 at 2.25 and 4 at 2.39 Å). Al has 6 O at 1.92 Å [AlO₆ octahedron]. Si has 4 O at 1.66 Å [SiO₄ tetrahedron, angles 100 to 114°]. O has 1 Si at 1.66 Å, 1 Al at 1.92 Å (Si–O–Al 132°) and 2 Co at 2.25 and 2.39 Å. The shortest Co–Si distance is 2.92 Å, Co–Al 3.26 Å, Al–Si 3.26 Å, Co–Co 3.57 Å and Si–Si 3.57 Å.", "Formation energy: −2.245 eV per atom, from ferromagnetic hcp Co (space group P6_3/mmc), fcc Al (space group Fm-3m), Si (space group Fd-3m) and O₂ molecules.", "Magnetism: antiferromagnetic, with no net moment. Spins are parallel out to 3.57 Å, and opposed in all of the Co–Co pairs at 5.46 Å and in all at 5.83 Å. The moments within atomic spheres, whose radii are about 0.4 of each atom's shortest bond and so grow with it, are Co ±2.55, O ±0.07 μB.", "This is the lowest state found from 22 collinear starts. On the structure relaxed from parallel spins, rougher runs with fewer k-points give the states these energies in meV per Co, by the share of Co–Co pairs that are opposed: this order (none at 3.57 Å, all at 5.46 Å and half at 6.52 Å), −4.4; 1/3 at 3.57 Å, 2/3 at 5.46 Å and half at 6.52 Å, −0.2; 1/4 at 3.57 Å, half at 5.46 Å and half at 6.52 Å, −0.2; half at 3.57 Å, half at 5.46 Å and all at 6.52 Å, −0.1; parallel, 0. With the full k-points, and relaxed only where that promised a gain, this state lies 4.4 meV per Co below parallel spins. Relaxing this order promised next to no gain, so its structure is the one to which the parallel start relaxed. The list leaves out further states, from +1.0 up.", "Band gap (BLYP): 1.08 eV, direct, at H."]}, "run_times": {"this_calculation": ["The learned potential PET-OMat, first guess at the structure, which DFT may not use (80 atoms): 12 s on 4 vCPUs (Intel Xeon).", "BLYP single point, 10 runs (spin-polarised): from 12 s (80 atoms, 2×2×2 k-mesh, light settings) to 42 s (160 atoms, 4 k-points, light settings) on 16 vCPUs, summing to 3.8 min.", "BLYP single point, 15 runs (80 atoms, 2×2×2 k-mesh, light settings): from 22 s to 50 s (spin-polarised) on 4 vCPUs (Intel Xeon), summing to 11 min.", "BLYP relaxation (80 atoms, 3×3×3 k-mesh, spin-polarised, 6 steps): 32 s on 16 vCPUs (Intel Xeon).", "BLYP single point with band energies, 2 runs (80 atoms, 4×4×4 k-mesh, spin-polarised): 40 s (bands at 2 k-points) and 44 s (bands at 8 k-points) on 16 vCPUs.", "Together these used 2.2 vCPU-hours."]}}